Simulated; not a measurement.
{"formula": "MgTlP", "space_group": "R-3m", "property": "one free layer's structure and bands, and the energy to peel it off the crystal", "method": {"name": "r²SCAN+rVV10, with HSE06 for the gap that is marked so", "program": "dft", "known_error": "In our tests its exfoliation energies lay within the wide scatter of measurements for three crystals and 35% under the one measurement for a fourth, the gaps of 11 monolayers were on average a fifth narrower than tunnelling spectra give on a substrate (which itself narrows them), and the ionisation energies of three dichalcogenides were within 0.15 eV of the usual values on a substrate, so that with the narrow gaps their affinities came out 0.4 to 0.6 eV too large, while wide-gap BN's ionisation energy was 1.5 eV too small. Those tests were all without HSE06."}, "notes": ["Here k is in the reciprocal vectors of the layer's cell.", "The layer's other figures leave out spin–orbit coupling.", "The layer was relaxed with about 14 Å of vacuum between its images, keeping its symmetry, and wasn't tested for distortions or unstable vibrations. Its cell is converged to about 0.3% by its stress, with any steps made between relaxations in fixed cells.", "The space group and the ground state are the bulk crystal's, as are the sizes of the errors in the later notes, though their warnings about the method hold for the layer too."], "caution": "Some of these results are doubtful; see the notes after them.", "values": {"exfoliation_energy_meV_per_Å2": 21.4, "exfoliation_energy_meV_per_atom": 57, "exfoliation_energy_from_a_better_stacking_meV_per_Å2": 22.4, "layer_band_gap_eV": 1.48, "layer_gap_is_direct": false, "layer_least_direct_gap_eV": 2.16, "layer_valence_top_at": "a point near k = (0.07, 0.03)", "layer_conduction_bottom_at": "a point 0.9 of the way from Γ to M", "layer_band_gap_hse06_eV": 1.71, "layer_band_gap_with_spin_orbit_eV": 1.42, "layer_ionisation_energy_eV": 4.29, "layer_electron_affinity_eV": 2.81, "layer_magnetic_order": "none", "layer_thickness_between_outermost_nuclei_Å": 7.04, "layer_strain_when_freed_percent": -1.3, "layer_spacing_in_the_crystal_Å": 9.45, "shortest_contact_between_layers_Å": 3.54}, "structure": {"free_layer": {"layer_group_in_its_standard_setting": "p-3m1", "cell": {"a": 4.227, "b": 4.227, "gamma": 120.0}, "columns": ["element", "x", "y", "height_Å"], "atoms": [["Mg", 0.3333, 0.6667, -0.955], ["Mg", 0.6667, 0.3333, 0.955], ["Tl", 0.0, 0.0, -3.518], ["Tl", 0.0, 0.0, 3.518], ["P", 0.6667, 0.3333, -1.688], ["P", 0.3333, 0.6667, 1.688]], "relaxed_in": "r²SCAN+rVV10"}, "bulk_crystal": {"cell": {"a": 4.282, "c": 28.336}, "sites": [["Mg", "6c", 0, 0, 0.2006], ["Tl", "6c", 0, 0, 0.3781], ["P", "6c", 0, 0, 0.1076]], "relaxed_in": "r²SCAN+rVV10", "starting_structure": "a calculated one from the Alexandria database"}}, "ground_state": {"method": "r²SCAN+rVV10", "program": "dft", "energy_above_hull_meV_per_atom": 55, "magnetic_order": "none"}, "notes_on_the_results": {"notes": ["By an estimate from runs of rigid layers, the crystal would gain 1.0 meV/Å² by sliding its layers to another stacking.", "Where the edges lie is less sure than the gap, since other valleys may come close.", "In HSE06, by the DFT code, at the same positions and without spin–orbit coupling, the layer's gap is 1.71 eV, indirect by 0.66 eV. The crystal's gap in HSE06 is zero.", "In the DFT code's r²SCAN+rVV10, the layer's gap is 1.42 eV with spin–orbit coupling and 1.48 eV without.", "The shortest contact between the crystal's layers is Tl–Tl, which may be partly a chemical bond, unlike those in the van der Waals crystals of our tests."]}, "run_times": {"this_property": ["r²SCAN+rVV10 single point, 5 runs (6 atoms, 1,183 k-points): 6 to 55 s each on 16 vCPUs, summing to 1.7 min.", "r²SCAN+rVV10 single point, 3 runs (6 atoms, cell with vacuum): from 6 s (36 k-points) to 9 s (25 k-points) on 4 vCPUs (Intel Xeon), summing to 24 s.", "r²SCAN+rVV10 relaxation in a fixed cell, 3 runs (6 atoms, 169 k-points, cell with vacuum): from 4 s (4 steps) to 11 s (5 steps) on 16 vCPUs, summing to 19 s.", "r²SCAN+rVV10 single point with band energies, 6 runs (6 atoms, 36 k-points, cell with vacuum): from 5 s to 24 s (both of those: bands at 46 k-points) on 4 vCPUs, summing to 65 s.", "HSE06 single point with band energies (6 atoms, 98 k-points, bands at 3 k-points, cell with vacuum): 36 s on 16 vCPUs (Intel Xeon).", "HSE06 single point (6 atoms, 100 k-points): 12 s on 16 vCPUs (Intel Xeon).", "r²SCAN+rVV10+SOC single point with band energies (6 atoms, 25 k-points, bands at 13 k-points, cell with vacuum): 6 s on 16 vCPUs (Intel Xeon).", "Together these used 53 vCPU-minutes."]}}